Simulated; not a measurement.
{"step": "CH3C(CH3)CH3* → CH3C(CH2)CH3* + H*", "face": "ε-TaN(10-11)", "about": "Part of a network of reactions for the thermal atomic layer deposition of TaN on itself. The slab was cut from the crystal at rev-vdW-DF2's lattice (a = 5.210, c = 2.913 Å), and is 9.2 Å thick, with its lowest 58% of atoms held and N outermost. In rev-vdW-DF2 it had the lowest surface energy of 12 endings with the film's own formula, of 4 low-index faces that aren't polar, each in its smallest cell. In rev-vdW-DF2's tests of this slab with Cl, CO and an adatom, a finer k-mesh than the energies' moved an energy of adsorption by up to 0.02 eV (0.7%), a wider cell (where the site was the same) by 0.006 eV (0.3%), and more held layers by 0.03 eV (1.1%), where the percentages are of those energies' mean size. Vibrations are taken on a rigid slab, so by the reduced mass the stretch of a bond to one of its N, other than H's, can be a quarter or more too low. The film is taken to be this form of the crystal, though it may grow in another, or be amorphous.", "method": "Plane-wave PAW DFT in our DFT code. rev-vdW-DF2 made the structures and vibrations, from starts that learned potentials proposed, and r²SCAN+rVV10, optB88-vdW and RPBE are single points on those structures. optB88-vdW is close kin to rev-vdW-DF2, so their agreement shows little, and RPBE has no dispersion, so it binds large fragments too weakly. A star marks what is adsorbed. Each fragment is alone in its cell on a clean face, where a film that grows is crowded and rough. Energies are electronic, with no zero-point energy unless they say so. The slab is Ta48N48, with its lowest 56 atoms held, in a cell of 1.12 nm² by 25 Å, with a dipole correction. Its k-mesh is 2×2 shifted for structures and 3×3 shifted for energies, which are extrapolated from a Gaussian smearing of 0.2 eV. Each energy had a search for lower electronic states. rev-vdW-DF2's also tested for a magnet, and the other methods have spin only where it found one. Wavenumbers are with the slab held still, so by the reduced mass the stretch of a bond to one of its atoms is too low, by up to about half where that atom is much the lighter. Reactants and products are each at their lowest found, and apart, from runs that aren't among those timed here. Atoms count as bonded within 1.22 times the sum of their covalent radii plus 0.1 Å, and hollows of different stacking aren't told apart.", "search": "The learned potential PET-MAD began 18 scans and 40 guesses with the bonds half made, and refined the lowest, which it also tried at 24 other places. Another learned potential climbed from 32 copies of the lowest tops. DFT tried 1 of the lowest paths, and a lower one may exist. Moves between sites and conformers are taken to be faster than the step. One calculator jumped between all these structures, which is the likely cause of any warning on its trajectory's energy.", "known_errors": ["Against 15 barriers of small molecules on Ru, Rh, Ir and NiAl, derived from measurements (three are those of functionals that match molecular beams, one of them RPBE), the mean absolute error was 0.41 eV (46% of the mean size) in rev-vdW-DF2, 0.50 (55%) in r²SCAN+rVV10, 0.35 (39%) in optB88-vdW and 0.16 (18%) in RPBE. On average rev-vdW-DF2 put the 7 from the gas 0.56 eV (77%) too low, the 5 splittings on the surface 0.29 eV (31%) too low and the 3 recombinations 0.28 eV (22%) too high. In rev-vdW-DF2, 29 differences between them of over 0.2 eV (0.87 on average) were 58% off, and 86% had the right sign. So rev-vdW-DF2 missed our pass mark (0.2 eV and 25%, with differences under 50% off and 85% right in sign). RPBE met it. Trends between faces are barely tested. No measured case had a halogen, a precursor or a large ligand, or was on Mo or a silicide.", "A random 162 steps were searched again on PET-MAD alone, about three times as hard and from another seed. In rev-vdW-DF2 its top was over 0.1 eV lower (about 14% of a typical barrier) in 24, and that much higher in 11. Only 10 of the lower ones were converged saddles that lead to the products, and those were at most 0.5 eV lower.", "As a test of the program alone, VASP made r²SCAN+rVV10 single points on the same structures for 1099 steps of smaller fragments without spin. Its barriers differed from our DFT code's by a mean 0.004 eV (0.6% of their mean size), and by at most 0.03."], "outcome": "The top is a saddle that was converged on DFT's forces, with a negative curvature along its mode. DFT relaxations from its two sides gave the structures before and after it. Those could stop at 0.05 eV/Å, so either may be a shelf and no true minimum.", "top_above_the_reactants_eV": {"rev-vdW-DF2": 0.11, "r²SCAN+rVV10": 0.18, "optB88-vdW": 0.12, "RPBE": 0.06, "range": "0.12 eV, 102% of their mean size (0.07 eV without RPBE)"}, "reaction_energy_eV": {"rev-vdW-DF2": -1.21, "r²SCAN+rVV10": -1.29, "optB88-vdW": -1.13, "RPBE": -0.89, "range": "0.40 eV, 35% of their mean size (0.16 eV without RPBE)", "signs": "agree"}, "rates": {"about": "By transition-state theory, at kT/h over the highest in free energy of the top and the two sides, with no tunnelling, diffusion or count of equivalent paths. Where two fragments meet, a constant is per site, and is to be multiplied by both coverages. The adsorbate's atoms vibrate harmonically on a rigid slab, with imaginary modes and those under 50 cm⁻¹ raised to that, which understates the entropy of what is loosely bound.", "°C": [200, 300, 400], "forward": {"rev-vdW-DF2_zero_point_change_to_the_top_eV": -0.09, "rev-vdW-DF2_prefactor_over_the_top_at_300_°C_per_s": "7.6e+12", "log10_rate_constant_per_s": {"rev-vdW-DF2": [12.6, 12.7, 12.8], "r²SCAN+rVV10": [11.9, 12.1, 12.2], "optB88-vdW": [12.5, 12.6, 12.7], "RPBE": [13.0, 13.1, 13.1], "range": [1.1, 1.0, 0.9], "range_without_RPBE": [0.7, 0.6, 0.6]}}, "backward": {"rev-vdW-DF2_zero_point_change_to_the_top_eV": 0.01, "rev-vdW-DF2_prefactor_over_the_top_at_300_°C_per_s": "4.3e+13", "log10_rate_constant_per_s": {"rev-vdW-DF2": [-0.7, 1.9, 3.7], "r²SCAN+rVV10": [-2.3, 0.6, 2.6], "optB88-vdW": [0.1, 2.5, 4.2], "RPBE": [3.2, 5.1, 6.5], "range": [5.5, 4.5, 3.9], "range_without_RPBE": [2.4, 1.9, 1.6]}}}, "in_rev-vdW-DF2": {"apart": {"CH3C(CH3)CH3*": "C to 1 Ta (×2); H to 1 Ta", "CH3C(CH2)CH3*": "C to 2 Ta (×2); C to 1 Ta; H to 1 Ta", "H*": "H to 2 Ta"}, "along_the_path": {"before": {"eV_against_the_top_on_the_structures_mesh": -0.07, "parting_C6–H7_Å": 1.21, "bonded": "C to 1 Ta (×2); H to 1 Ta"}, "top": {"eV_against_the_top_on_the_structures_mesh": 0.0, "parting_C6–H7_Å": 1.47, "bonded": "C to 1 Ta (×2); H to 2 Ta"}, "after": {"eV_against_the_top_on_the_structures_mesh": -0.48, "parting_C6–H7_Å": 2.5, "bonded": "C to 1 Ta; H to 2 Ta"}}, "at_the_top": {"bonds_to_the_slab_Å": {"C5–Ta(s)": [2.38], "C6–Ta(s)": [2.52], "H7–Ta(s)": [1.91, 2.25]}, "own_bonds_Å": {"C1–C5": 1.52, "C5–C6": 1.44, "C5–C10": 1.52}, "bader_charge_e": -0.47, "bader_charges_e": {"C1": 0.02, "C5": -0.19, "C6": -0.13, "C10": 0.03}, "work_function_eV": {"clean": 4.28, "with_it": 3.94}, "d_band_centre_of_the_bonded_atoms_when_clean_eV": 0.93, "largest_move_of_a_slab_atom_Å": 0.14, "wavenumbers_cm-1": "703i 72 81 103 198 220 243 264 353 376 391 513 578 791 908 942 987 1012 1053 1090 1151 1223 1309 1348 1367 1410 1420 1428 1442 1452 1597 2891 2895 2957 2973 2975 3028 3038 3052", "structure_Å": "C1 0.00 0.00 2.23; H2 -0.45 0.97 1.96; H3 -0.58 -0.79 1.73; H4 -0.13 -0.12 3.32; C5 1.48 -0.03 1.89; C6 2.12 -1.31 1.86; H7 2.69 -1.72 0.57; H8 1.50 -2.21 1.98; H9 3.12 -1.41 2.32; C10 2.25 1.10 2.57; H11 1.88 2.08 2.25; H12 3.32 1.05 2.37; H13 2.08 1.02 3.67; Ta(s) 2.00 -0.25 -0.43; Ta(s) 3.29 -2.92 -1.24"}}, "run_times": ["a search for a fragment's poses with the learned potential PET-MAD (109 atoms): 381 s on 16 vCPUs (AMD EPYC).", "a search for a step's saddles with the learned potential PET-MAD (109 atoms): 1,200 s on 16 vCPUs (AMD EPYC).", "rev-vdW-DF2 search for a saddle and its ends in our DFT code, with the learned potential PET-MAD choosing the steps (109 atoms): 1,732 s on 16 vCPUs (Intel Xeon).", "rev-vdW-DF2 relaxation of a slab in our DFT code (96 atoms): 72 s on 16 vCPUs (AMD EPYC).", "rev-vdW-DF2 single point on a slab in our DFT code, with a search for lower electronic states, 3 runs (96 to 109 atoms): 51 to 1,028 s each on 16 vCPUs (AMD EPYC, Intel Xeon).", "r²SCAN+rVV10 single point on a slab in our DFT code, with a search for lower electronic states, 2 runs (96 to 109 atoms): 514 to 529 s each on 16 vCPUs (Intel Xeon).", "optB88-vdW single point on a slab in our DFT code, with a search for lower electronic states, 2 runs (96 to 109 atoms): 78 to 163 s each on 16 vCPUs (AMD EPYC, Intel Xeon).", "RPBE single point on a slab in our DFT code, with a search for lower electronic states, 2 runs (96 to 109 atoms): 138 to 153 s each on 16 vCPUs (Intel Xeon).", "searches for saddles and their ends with a learned potential, and not DFT (109 atoms): 21 s on one shared H100.", "rev-vdW-DF2 force constants of an adsorbate by finite differences in our DFT code, 3 runs (109 atoms): 693 to 1,718 s each on 16 vCPUs (AMD EPYC, Intel Xeon)."]}